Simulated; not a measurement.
{"formula": "TiPd14Ag", "space_group": "P4/mmm", "property": "Bader charges", "method": {"name": "r²SCAN, with Bader's analysis of the density", "program": "our DFT code", "known_error": "In our tests on over 100 crystals, our DFT code's and VASP's mean charges of an element differed by 0.01 e in the median, and by about 0.3 e at most, in perchlorates, where our DFT code's match a calculation with all the electrons."}, "notes": ["Sites are numbered by element in the order of the structure's list, and are given only where an element's atoms differ by 0.05 e or more.", "A Bader charge is not an oxidation state: in a salt it's usually smaller, and in an alloy it also counts how the atoms share the space.", "Our own script averages the atoms' charges, and gives any maximum of the density on a bond between two like atoms of a non-metal or metalloid to those atoms.", "Electrons between the atoms, as in an electride, count as an atom's unless the density has a maximum there."], "values": {"mean_charges_e": {"Ti": 1.62, "Pd": -0.13, "Ag": 0.16}, "charges_of_unlike_sites_e": {"Pd1": 0.0, "Pd2": -0.06, "Pd3": -0.04, "Pd4": -0.22, "Pd5": -0.15}, "mean_basin_volumes_Å3": {"Ti": 9.5, "Pd": 15.5, "Ag": 14.5}}, "structure": {"cell": {"a": 5.566, "c": 7.758}, "sites": [["Ti", "1a", 0, 0, 0], ["Pd", "1b", 0, 0, 0.5], ["Pd", "1d", 0.5, 0.5, 0.5], ["Pd", "2e", 0, 0.5, 0.5], ["Pd", "2f", 0, 0.5, 0], ["Pd", "8r", 0.2453, 0.2453, 0.2462], ["Ag", "1c", 0.5, 0.5, 0]], "relaxed_in": "r²SCAN", "starting_structure": "a calculated one from the Alexandria database"}, "ground_state": {"method": "r²SCAN", "program": "our DFT code", "energy_above_hull_meV_per_atom": 21, "magnetic_order": "none"}, "run_times": {"this_property": ["Our DFT code, r²SCAN single point with Bader charges (16 atoms, 864 k-points): 30 s on 16 vCPUs (Intel Xeon)."]}}